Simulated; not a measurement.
{"formula": "W3Cr13", "space_group": "Amm2", "property": "magnetocrystalline anisotropy and orbital moments", "method": {"name": "r²SCAN with spin–orbit coupling, in the projected form, by second variation, summed by tetrahedra, without the spins' canting", "program": "dft", "known_error": "On 20 ferromagnetic metals in our tests, given their measured structures and orders, it had the measured easy direction for 16 and the anisotropy constant within a factor of two for 10, but another order can reverse its sign. r²SCAN has no unique form for spins that can tilt. On 60 random magnets with small cells, in the DFT code but with smearing, older PAW data and coarser k-meshes, the spin–orbit part in its multicollinear form, which we trust less, differed from the projected form's by a median of 21%, and had the other sign for 6."}, "notes": ["With so heavy an element, second variation can be a third off a self-consistent result.", "The anisotropy is for 0 K, and includes the dipolar energy. We haven't tested the orbital moments against measurements.", "The remaining notes are on the crystal's structure and ground state.", "r²SCAN puts the magnetic metals Cr, Fe and Co too low in energy beside many of their compounds, so one that has been made can seem unstable, most of all where that element is among its competing phases.", "The magnetic orders were compared without spin–orbit coupling, which is strong on W, and can change which is lowest.", "r²SCAN can give a metal moments that are too large, or that the real one lacks, and can choose the wrong order."], "values": {"anisotropy_constant_MJ_per_m3": 1.4, "anisotropy_energy_meV_per_magnetic_atom": 0.14, "easy_axis": "a", "hard_axis": "c", "direction_is_clear_of_the_k_point_error": true, "orbital_moments_μB": {"spins along a": {"W1": -0.024, "W2": -0.025, "Cr1": -0.015, "Cr2": -0.015, "Cr3": -0.013, "Cr4": -0.011, "Cr5": -0.017, "Cr6": -0.018, "Cr7": -0.015}, "spins along b": {"W1": -0.022, "W2": -0.027, "Cr1": -0.014, "Cr2": -0.014, "Cr3": -0.011, "Cr4": -0.013, "Cr5": -0.013, "Cr6": -0.013, "Cr7": -0.012}}}, "structure": {"cell": {"a": 5.997, "b": 8.449, "c": 8.464}, "sites": [["W", "2a", 0, 0, 0], ["W", "4c", 0.2513, 0, 0.2538], ["Cr", "2a", 0, 0, 0.5034], ["Cr", "2b", 0.5, 0, 0.0002], ["Cr", "2b", 0.5, 0, 0.5048], ["Cr", "4c", 0.2518, 0, 0.7505], ["Cr", "4d", 0, 0.2483, 0.7518], ["Cr", "4e", 0.5, 0.2487, 0.7523], ["Cr", "8f", 0.2514, 0.2489, 0.5025]], "relaxed_in": "r²SCAN", "starting_structure": "a calculated one from the Alexandria database"}, "ground_state": {"method": "r²SCAN", "program": "dft", "energy_above_hull_meV_per_atom": 110, "magnetic_order": "ferrimagnetic"}, "notes_on_the_results": {"notes": ["In the calculated order, spins are opposed in all of the Cr3–Cr4 pairs at 2.56 Å and in all of the Cr4–Cr6 pairs at 2.57 Å. An element's sites are numbered as they come in the structure. The real crystal's pattern can be another.", "Spin–orbit coupling is added to the collinear state by second variation. In r²SCAN the spin moments within atomic spheres are W1 0.70, W2 −0.78, Cr1 2.15, Cr2 2.26, Cr3 2.15, Cr4 −2.31, Cr5 2.26, Cr6 2.15, Cr7 −2.38 μB. The magnetic atoms are taken to be those of Cr1, Cr2, Cr3, Cr4, Cr5, Cr6 and Cr7.", "The easiest direction is a. Spins along b cost 0.144 meV per magnetic atom more, and along c, the hardest, 0.234. The barrier between the first two is K = 1.40 MJ/m³, to within about 0.05 from the k-points and how they are summed.", "In meV per magnetic atom, the energy along b less that along a is made of +0.154 from spin–orbit coupling in second variation with smearing, −0.010 from removing the smearing and +0.000 from the dipolar fields between the atoms (without a sample's shape). Half the change in each element's spin–orbit energy is W +0.160, Cr −0.014. That splits what two elements cause together equally between them, and would add up to the first part if second order were exact.", "Orbital moments are means over a site's atoms, projected on orthogonalised (Löwdin) atomic orbitals, in second variation, and positive where parallel to the atom's spin.", "The dipolar part is summed over the spin density of the run without spin–orbit coupling. It leaves out each atom's field on itself, taking an atom to be all the points that lie nearest to it.", "In its projected form, r²SCAN sees the spin density only along the direction that is being tested, so a tilt of the spins away from that direction has no exchange field. Symmetry lets the spins cant when they lie along some of these directions. The projected form leaves out the energy of that canting, which can exceed the whole anisotropy, and reverse its sign.", "The finest k-mesh has 6,750 points. The directions' energies are summed on it by tetrahedra, which have no smearing but converge more slowly with the k-mesh. The density, the spin and orbital moments and the elements' shares have a Gaussian smearing of 0.1 eV. The PAW data and the cutoff, of 528 eV, are the defaults of the DFT code."]}, "run_times": {"this_property": ["r²SCAN single point (16 atoms, 250 k-points, spin-polarised): 72 s on 8 vCPUs (Intel Xeon).", "NumPy and SciPy, dipolar sum over the spin density: 9 s on 8 vCPUs (Intel Xeon).", "r²SCAN single point with force-theorem magnetic anisotropy, continued from the converged state, 2 runs (16 atoms, 250 k-points, spin-polarised): 18 min (2,000-point k-mesh for the non-self-consistent bands) and 43 min (6,750-point k-mesh for the non-self-consistent bands) on 8 vCPUs (Intel Xeon).", "Together these used 8.4 vCPU-hours."]}}